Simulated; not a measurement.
{"formula": "Nb4FeP", "space_group": "P4/mcc", "property": "magnetic moments under pressure", "method": {"name": "r²SCAN, from cells of slightly less and more volume with the shape and atoms relaxed, at 0 K", "program": "dft", "known_error": "In our tests of r²SCAN on three strongly magnetic metals, the net moment's fall with pressure was within 12% of the measured one in two of them, but three times too small in YFe₂, and in 29 crystals whose d ln m/d ln V was 1 or more, another meta-GGA found no magnetic order in half, and typically differed by a factor of two in the rest."}, "notes": ["The remaining notes are on the crystal's structure and ground state.", "r²SCAN puts the magnetic metals Cr, Fe and Co too low in energy beside many of their compounds, so one that has been made can seem unstable, most of all where that element is among its competing phases.", "r²SCAN can give a metal moments that are too large, or that the real one lacks, and can choose the wrong order."], "structure": {"cell": {"a": 6.168, "c": 4.992}, "sites": [["Nb", "8m", 0.1622, 0.3378, 0], ["Fe", "2a", 0, 0, 0.25], ["P", "2c", 0.5, 0.5, 0.25]], "relaxed_in": "r²SCAN", "starting_structure": "a calculated one from the Materials Project"}, "values": {"log_moment_slope_with_log_volume": 2.69, "hydrostatic_bulk_modulus_GPa": 193}, "ground_state": {"method": "r²SCAN", "program": "dft", "energy_above_hull_meV_per_atom": 131, "magnetic_order": "ferromagnetic"}, "notes_on_the_results": {"notes": ["With 2% less and more volume (steps of 0.02 in ln V), and the shape and atoms relaxed, in the same magnetic order, the pressure changes by +4.01 and −3.70 GPa, which is a bulk modulus of 193 GPa. Each 1% of volume changes a by 0.33% and c by 0.34%.", "The integral of the spin density's size, which is 0.43 μB per atom, changes by −5.41% when squeezed and by +5.35% when stretched, so d ln m/d ln V is 2.69. The net moment changes by −0.049 and +0.046 μB per formula unit."]}, "run_times": {"this_property": ["r²SCAN relaxation in a fixed cell, 5 runs (12 atoms, 448 k-points, spin-polarised): from 17 s (1 step) to 30 s (3 steps) on 16 vCPUs (AMD EPYC), summing to 1.9 min."]}}